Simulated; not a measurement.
{"formula": "Mn2TiS4", "space_group": "Imma", "property": "orbital make-up of the electronic states", "method": {"name": "r²SCAN, with Löwdin's projections of the states", "program": "our DFT code", "known_error": "In our tests on 61 crystals, our DFT code and VASP agreed within 0.05 eV on a centre and 1 point on a share nine times in ten, but another choice of orbitals often changes a share by 10 to 60% of itself, and typically moves a centre by 0.1 eV, or by 0.3 for an early metal's d and 0.7 for a metal's p."}, "notes": ["Our DFT code projects the states on free atoms' orbitals, made orthogonal by Löwdin's method, and our own script averages over energy, so counts and shares are approximate.", "A shell's centre is the mean energy of the middle 80% of its filled states, over all its element's atoms, and its marks are the means around their 10% and 90% points. Its count includes its share of the bonds, so a formally empty shell has one too.", "Energies are from the Fermi level, and states are counted down to −12 eV, or −17 for Ti 3d and S 3p. A shell may have gaps between its marks, so its centre is a mean and needn't be a level. Weight in a distant band can pull a mark far out, and the centre too.", "Densities of states are of both spins, and are converged to about 5%, except beside narrow peaks and in dips. Those at the Fermi level are averaged over about 0.1 eV, so beside a steep edge they take in its tail.", "The rest of the states lies in shells that aren't named, such as most elements' outer s, or in no orbital, as between the atoms. Most metals' empty p shells aren't projected on, so their neighbours' counts and shares take in part of that weight.", "The remaining notes are on the crystal's structure and ground state.", "Without a U, r²SCAN can turn an insulating sulfide or selenide with moments into a metal, as r²SCAN did GaV₄S₈ in our tests, though most such metals had no gap in HSE06 either.", "r²SCAN can give a metal moments that are too large, or that the real one lacks, and can choose the wrong order."], "structure": {"cell": {"a": 7.146, "b": 7.213, "c": 10.526}, "sites": [["Mn", "4a", 0, 0, 0], ["Mn", "4e", 0, 0.25, 0.6155], ["Ti", "4c", 0.25, 0.25, 0.25], ["S", "8h", 0, 0.0156, 0.248], ["S", "8i", 0.2353, 0.25, 0.018]], "relaxed_in": "r²SCAN", "starting_structure": "a calculated one from the Alexandria database"}, "values": {"filled_shells": {"Mn 3d": {"electrons_per_atom": 5.3, "centre_eV": -3.06, "lower_mark_eV": -4.7, "upper_mark_eV": -1.2}, "Ti 3d": {"electrons_per_atom": 2.5, "centre_eV": -3.45, "lower_mark_eV": null, "upper_mark_eV": -0.7}, "S 3p": {"electrons_per_atom": 4.9, "centre_eV": -3.55, "lower_mark_eV": -5.4, "upper_mark_eV": -1.4}}, "states_at_the_fermi_level_per_eV_per_atom": 0.19, "mean_states_per_eV_per_atom_in_ranges_from_the_fermi_level": {"−1.5 to 0 eV": 0.37, "−0.3 to 0 eV": 0.31, "0 to 0.3 eV": 0.15, "0 to 1.5 eV": 0.57}, "shares_at_the_fermi_level_percent": {"Ti 3d": 45, "S 3p": 30, "Mn 3d": 21, "the rest": 4}, "states_at_the_fermi_level_per_eV_per_atom_of_its_element": {"Mn 3d": 0.14, "Ti 3d": 0.59, "S 3p": 0.1}}, "ground_state": {"method": "r²SCAN", "program": "our DFT code", "energy_above_hull_meV_per_atom": 37, "magnetic_order": "ferrimagnetic"}, "notes_on_the_results": {"notes": ["Part of Ti 3d lies far down, among the s bands, which pull its lower mark down to −8.2 eV, so that isn't given as a value.", "Within 1.5 eV of the Fermi level the density of states, per eV and atom and averaged over about 0.1 eV, is highest (1.23) at +0.80 eV. It stays above half of that from +0.53 to +1.13 eV. Within 1.5 eV of the Fermi level it is lowest (0.12) at +1.45 eV."]}, "run_times": {"this_property": ["Our DFT code, r²SCAN single point with density of states (14 atoms, 7×7×7 k-mesh, 13×13×13 k-mesh for the density of states, spin-polarised): 1.8 min on 16 vCPUs (AMD EPYC)."]}}